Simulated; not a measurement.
{"title": "Infrared bands before and after a step. AsH₃(g) → AsH₂* + H*, at neighbouring atoms of two dimers in one row (bare Ge and bare Ge) on Si(001)-2×1", "sort": "dissociative adsorption", "process": "epitaxy on Si from the vapour, or its doping, pretreatment or contamination", "equation": "AsH₃(g) → AsH₂* + H*", "surface": "Si(001)-2×1: rows of dimers, eight to a cell. It is clean. The site is neighbouring atoms of two dimers in one row (Ge and Ge), which are bare. In the equation, * marks a group on the surface.", "molecules": ["arsine"], "series": [{"series": "dissociative adsorption, as the site's atoms change (reaction: AsH₃(g) → AsH₂* + H*; crystal: Si; face: (001)-2×1; cover of the other sites: none; site: neighbouring atoms of two dimers in one row)", "what_changes": "the site's atoms", "here": "at neighbouring atoms of two dimers in one row (bare Ge and bare Ge)"}, {"series": "dissociative adsorption, as the reaction changes (crystal: Si; face: (001)-2×1; cover of the other sites: none; at neighbouring atoms of two dimers in one row (bare Ge and bare Ge))", "what_changes": "the reaction", "here": "AsH₃(g) → AsH₂* + H*"}, {"series": "dissociative adsorption, as the site changes (reaction: AsH₃(g) → AsH₂* + H*; crystal: Si; face: (001)-2×1; cover of the other sites: none; site's atoms: Ge and Ge)", "what_changes": "the site", "here": "at neighbouring atoms of two dimers in one row (bare Ge and bare Ge)"}], "method": {"structures": "The slab has 7 atomic layers, and was built at the bulk's r²SCAN+rVV10 lattice constants. Its lowest two layers are held, as is the underside's ending of H. The top's reconstruction and cover were chosen, and weren't tested against others. A learned potential (or in a few steps a rule) proposed the step's product, and r²SCAN+rVV10 in our DFT code relaxed it and the surface before the step. Lower forms may exist. The periodic cell is 15.37 by 15.37 Å at 90°, with about 10 Å of vacuum along z. For this record each method relaxed all but the 64 held atoms again, in that same cell, by our quasi-Newton optimiser on VASP's forces, to 0.015 eV/Å unless a doubt says otherwise.", "dft": "Plane-wave PAW DFT in VASP 6.6.1, with a cutoff of 520 eV, the single k-point (0.25, 0.25), Gaussian smearing of 0.02 eV, a dipole correction, and no spin unless a note says so. A value is r²SCAN+rVV10's unless it names another method.", "vibrations": "Each method's force constants are from central differences of its forces, at ±0.03 Å, or ±0.015 Å for an H on C, N, O, F or another H. Only the atoms whose positions are listed move: the added and the reacting groups, some other groups whose bond to H the step stretches, shortens or turns, and some of the atoms that hold them. The others are held in place, and atoms that a translation of the slab relates share their constants.", "bands": "A band gathers nearby modes with one assignment, and gives their summed intensity and their mean wavenumber, weighted by the intensities of r²SCAN+rVV10's modes. Another method's modes, and those with every moving H replaced by D, are matched by overlap, and left out where that is poor. Modes under 300 cm⁻¹ aren't given, nor the slab's own, nor most that are dark because like groups move out of phase. A band's coupling is the kinetic energy that the held neighbours would have as free masses, as a share of its own. It's stated from 4%, where the band is less sure, and the band is left out from 8%, or from 30% for a ligand's own motion. Some that are given still lie among the slab's own phonons, and would mix with them.", "assignments": "Our code makes the assignments, by each bond's share of the potential energy and the bends' kinetic energies. Shares are rough for bends, and for bonds in a ring or a bridge, so a name with a share under half is unsure too. “On” lists a group's bonded neighbours, and a dash says nothing of a bond's order. A force constant is the Cartesian one between the bond's two atoms, along the bond, and not a valence one.", "intensities": "An intensity is the usual double-harmonic one, per mole of cells, for only the named directions of the field. The normal one is from the slope of the whole cell's dipole, so it includes the slab's screening, and is that for a field in the vacuum. That slope is found from the forces in fields of ±0.1 V/Å. The in-plane one sums both directions, from PBEsol's Born charges by perturbation theory, with no dipole correction. These are rough on so few k-points, and what their sum misses zero by is taken off the slab's own heavy atoms. ", "anharmonicity": "“With anharmonicity” is an estimate for stretches of H, which takes each bond as a Morse oscillator whose exponent is from DFT's forces at ±0.06 Å, with one exponent for all of a carbon's H. It's rough for hydrogen-bonded groups."}, "known_errors": ["Against 31 measured bands of groups on semiconductors, r²SCAN+rVV10's wavenumbers (with anharmonicity for stretches of H, and otherwise harmonic) are a median 0.6% off, or 12 cm⁻¹, with 12 too high. 30 are within 6%, and the worst is 7% off. Of 23 differences of 20 cm⁻¹ or more between like bands, 23 have the right sign, and their median error is 30%. That passed our marks, which were a median of 2.5%, nine in ten within 6%, four signs in five, and differences to 50%.", "Intensities weren't checked on surfaces. In 21 measured bands of 8 small gases, r²SCAN+rVV10's are a median 18% off, and lie between 0.7 and 1.6 times the measured ones, which are themselves unsure by 10 to 20%.", "On 10 structures, letting one more shell of atoms move moved the bands above 1200 cm⁻¹ by a median of under 0.1% (at most 0.9%), and moved or split the lower ones by a median 0.7% (at most 7.4%). The former's intensities of over 10 km/mol changed by a median of under 1% (at most 87%).", "On 10 structures, a cutoff of 800 eV with finer grids (or on a metal a finer k-mesh and semicore shells) moved the bands above 1200 cm⁻¹ by a median 0.4% (at most 0.9%), and moved or split the lower ones by a median 0.2% (at most 2.1%). The former's intensities of over 10 km/mol changed by a median 3% (at most 25%).", "Wavenumbers are unscaled, and are for this one structure at rest, with its periodic images moving in phase. Overtones, Fermi resonances, line widths, temperature, other conformers and sites, and coupling to groups that are held are all left out."], "after_the_step": {"moving_atoms": "Ge₂AsH₃", "modes_given": "8 of 18", "bands": [{"assignment": "As–H stretch of AsH₂ on Ge", "at": "As145", "modes": 1, "harmonic_per_cm": {"r²SCAN+rVV10": 2155, "rev-vdW-DF2": 2062, "PBEsol": 2071}, "with_anharmonicity_per_cm": 2076, "harmonic_with_D_per_cm": 1534, "normal_intensity_km_per_mol": {"r²SCAN+rVV10": 4.1, "rev-vdW-DF2": 3.5, "PBEsol": 2.2}, "in_plane_intensity_km_per_mol": {"PBEsol": 35}, "bond_Å": {"r²SCAN+rVV10": 1.523, "rev-vdW-DF2": 1.539, "PBEsol": 1.537}, "force_constant_eV_per_Å2": 16.6}, {"assignment": "As–H stretch of AsH₂ on Ge", "at": "As145", "modes": 1, "harmonic_per_cm": {"r²SCAN+rVV10": 2120, "rev-vdW-DF2": 2022, "PBEsol": 2028}, "with_anharmonicity_per_cm": 2036, "harmonic_with_D_per_cm": 1509, "normal_intensity_km_per_mol": {"r²SCAN+rVV10": 1.1, "rev-vdW-DF2": 1.7, "PBEsol": 6.1}, "in_plane_intensity_km_per_mol": {"PBEsol": 3.2}, "bond_Å": {"r²SCAN+rVV10": 1.527, "rev-vdW-DF2": 1.543, "PBEsol": 1.541}, "force_constant_eV_per_Å2": 16.2}, {"assignment": "Ge–H stretch of GeH on three Si", "at": "Ge15", "modes": 1, "harmonic_per_cm": {"r²SCAN+rVV10": 2090, "rev-vdW-DF2": 1996, "PBEsol": 2027}, "with_anharmonicity_per_cm": 2009, "harmonic_with_D_per_cm": 1488, "normal_intensity_km_per_mol": {"r²SCAN+rVV10": 15, "rev-vdW-DF2": 15, "PBEsol": 8.1}, "in_plane_intensity_km_per_mol": {"PBEsol": 20}, "bond_Å": {"r²SCAN+rVV10": 1.534, "rev-vdW-DF2": 1.549, "PBEsol": 1.542}, "force_constant_eV_per_Å2": 15.5}, {"assignment": "scissor of AsH₂ on Ge", "at": "As145", "modes": 1, "harmonic_per_cm": {"r²SCAN+rVV10": 972, "rev-vdW-DF2": 942, "PBEsol": 929}, "harmonic_with_D_per_cm": 692, "normal_intensity_km_per_mol": {"r²SCAN+rVV10": 0.2, "rev-vdW-DF2": 0.1, "PBEsol": 0.0}, "in_plane_intensity_km_per_mol": {"PBEsol": 32}}, {"assignment": "rock of AsH₂ on Ge", "at": "As145", "modes": 1, "harmonic_per_cm": {"r²SCAN+rVV10": 617, "rev-vdW-DF2": 590, "PBEsol": 592}, "harmonic_with_D_per_cm": 441, "normal_intensity_km_per_mol": {"r²SCAN+rVV10": 2.6, "rev-vdW-DF2": 2.6, "PBEsol": 3.4}, "in_plane_intensity_km_per_mol": {"PBEsol": 34}}, {"assignment": "wag of AsH₂ on Ge", "at": "As145", "modes": 1, "harmonic_per_cm": {"r²SCAN+rVV10": 586, "rev-vdW-DF2": 565, "PBEsol": 559}, "harmonic_with_D_per_cm": 423, "normal_intensity_km_per_mol": {"r²SCAN+rVV10": 4.5, "rev-vdW-DF2": 4.5, "PBEsol": 3.7}, "in_plane_intensity_km_per_mol": {"PBEsol": 84}}, {"assignment": "bend of GeH on three Si", "at": "Ge15", "modes": 2, "harmonic_per_cm": {"r²SCAN+rVV10": 560, "rev-vdW-DF2": 532, "PBEsol": 531}, "range_per_cm": [541, 563], "harmonic_with_D_per_cm": 399, "normal_intensity_km_per_mol": {"r²SCAN+rVV10": 0.0, "rev-vdW-DF2": 0.0, "PBEsol": 0.0}, "in_plane_intensity_km_per_mol": {"PBEsol": 780}}], "agreement": "rev-vdW-DF2's wavenumbers lie a mean 4.2% below r²SCAN+rVV10's, and it agrees on the order of 6 of 6 pairs of bands 20 to 200 cm⁻¹ apart. PBEsol's wavenumbers lie a mean 4.2% below r²SCAN+rVV10's, and it agrees on the order of 6 of 6 pairs of bands 20 to 200 cm⁻¹ apart.", "positions_Å": "Ge11 8.43 7.65 13.81; Ge15 8.37 11.53 13.73; As145 7.40 7.79 16.02; H146 8.02 11.59 15.23; H147 7.66 6.32 16.28; H148 6.02 7.49 15.46"}, "difference_spectrum": {"about": "r²SCAN+rVV10's harmonic spectrum of the moving groups alone, after the step less before, for a field along the normal, with Gaussian lines 20 cm⁻¹ wide at half height. These are its largest peaks above 1040 cm⁻¹ that come from the bands given, each as the km/mol of one line of the same height. A band that only shifts makes a loss beside a gain, though one of the two can be too low or too weak to be listed. Gases aren't included. Nor are any groups that were held, whose intensities can change by as much or more, as an adsorbate screens or turns them.", "peaks": [{"per_cm": 2155, "gain": 4.1, "mostly": "As–H stretch of AsH₂ on Ge"}, {"per_cm": 2117, "gain": 1.1, "mostly": "As–H stretch of AsH₂ on Ge"}, {"per_cm": 2090, "gain": 15, "mostly": "Ge–H stretch of GeH on three Si"}]}, "notes": ["No bands were calculated before the step, where the reacting site has only bare atoms."], "run_times": ["r²SCAN+rVV10 relaxation in VASP, after a rough warm-up in PBEsol (148 atoms): 2,026 s on 32 vCPUs (AMD EPYC).", "r²SCAN+rVV10 force constants and dipole derivatives by finite differences in VASP, after a rough warm-up in PBEsol, 2 runs (148 atoms): 8,899 to 11,707 s each on 32 vCPUs (AMD EPYC, Intel Xeon).", "r²SCAN+rVV10 forces in two fields along the normal in VASP, after a rough warm-up in PBEsol (148 atoms): 1,012 s on 32 vCPUs (AMD EPYC).", "rev-vdW-DF2 relaxation in VASP, after a rough warm-up in PBEsol (148 atoms): 1,948 s on 16 vCPUs (AMD EPYC).", "rev-vdW-DF2 force constants and dipole derivatives by finite differences in VASP, after a rough warm-up in PBEsol (148 atoms): 15,582 s on 16 vCPUs (AMD EPYC).", "rev-vdW-DF2 forces in two fields along the normal in VASP, after a rough warm-up in PBEsol (148 atoms): 1,211 s on 16 vCPUs (AMD EPYC).", "PBEsol relaxation in VASP, after a rough warm-up in PBEsol (148 atoms): 1,351 s on 16 vCPUs (AMD EPYC).", "PBEsol force constants and dipole derivatives by finite differences in VASP, after a rough warm-up in PBEsol (148 atoms): 5,431 s on 16 vCPUs (AMD EPYC).", "PBEsol Born charges by perturbation theory in VASP, after a rough warm-up in PBEsol (148 atoms): 5,102 s on 16 vCPUs (AMD EPYC).", "PBEsol forces in two fields along the normal in VASP, after a rough warm-up in PBEsol (148 atoms): 784 s on 16 vCPUs (Intel Xeon)."]}